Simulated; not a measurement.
{"formula": "NbPtZn", "space_group": "Immm", "property": "relaxed structure and formation energy", "method": {"name": "r²SCAN", "program": "dft", "known_error": "On alloys and other crystals with few anions or none in our tests, it missed measured formation enthalpies by 0.05 eV per atom and volumes by 1.5% on average. Its competing phases and elements may have used any of our builds. Put on one zero, their energies agreed within 0.13 meV per atom in nine of ten, but about one magnetic run in fifty ended in another state."}, "notes": ["A learned potential took the relaxation's first steps, and DFT finished it. No distortion of lower symmetry was looked for, except any that an order of spins or orbitals brings, so the crystal may be unstable against one.", "The values with spin–orbit coupling rest on a further run, with no atom moved. All the others leave it out.", "The hull is built from a list of measured and predicted phases of these elements, in the same method. Most of those were relaxed by a learned potential and then loosely by DFT, which in a few left the potential's cell as it was.", "In our tests the cohesive energies of 22 transition metals missed by 0.4 eV per atom on average, and a compound carries its elements' errors in proportion.", "The states at the Fermi level are averaged over about 0.1 eV.", "The formation energy is relative to bcc Nb, fcc Pt and hcp Zn."], "caution": "Some of these results are doubtful; see the notes after them.", "structure": {"cell": {"a": 4.421, "b": 5.286, "c": 7.844}, "sites": [["Nb", "4g", 0, 0.2534, 0], ["Pt", "4i", 0, 0, 0.3282], ["Zn", "4j", 0.5, 0, 0.1629]], "relaxed_in": "r²SCAN", "before_relaxation": {"source": "a calculated one from the Open Quantum Materials Database", "space_group": "Immm", "cell": {"a": 4.456, "b": 5.334, "c": 7.89}, "sites": [["Nb", "4g", 0, 0.2522, 0], ["Pt", "4i", 0, 0, 0.3284], ["Zn", "4j", 0.5, 0, 0.1631]]}}, "values": {"formation_energy_eV_per_atom": -0.579, "energy_above_hull_meV_per_atom": 10, "cohesive_energy_eV_per_atom": 5.11, "band_gap_eV": 0.0, "states_at_fermi_level_per_eV_per_atom": 0.34, "unenhanced_sommerfeld_coefficient_mJ_per_K2_per_mol_of_atoms": 0.81, "density_g_per_cm3": 12.8, "volume_Å3_per_atom": 15.28, "magnetic_order": "none", "formation_energy_with_spin_orbit_eV_per_atom": -0.569, "band_gap_with_spin_orbit_eV": 0.0, "states_at_fermi_level_with_spin_orbit_per_eV_per_atom": 0.35, "dimensions_of_bonding": 3, "is_polar": false, "nearest_neighbours_Å": {"Pt–Zn": 2.56, "Zn–Zn": 2.56, "Nb–Nb": 2.61}, "neighbours": {"Nb": "2 Nb at 2.61 and 2.68 Å, 6 Zn (4 at 2.88 and 2 at 2.95 Å) and 6 Pt at 2.90 Å", "Pt": "4 Zn (2 at 2.56 and 2 at 2.64 Å), 1 Pt at 2.69 Å and 6 Nb at 2.90 Å", "Zn": "1 Zn at 2.56 Å, 4 Pt (2 at 2.56 and 2 at 2.64 Å) and 6 Nb (4 at 2.88 and 2 at 2.95 Å)"}, "lowest_mixture_of_other_formulas": [{"formula": "NbPt2Zn", "space_group": "P4/mmm", "share_of_atoms": 0.444, "formation_energy_eV_per_atom": -0.706, "structure_is_from": "OQMD"}, {"formula": "NbZn2", "space_group": "P6_3/mmc", "share_of_atoms": 0.333, "formation_energy_eV_per_atom": -0.232, "structure_is_from": "the Materials Project"}, {"formula": "NbPt", "space_group": "P4/mmm", "share_of_atoms": 0.222, "formation_energy_eV_per_atom": -0.71, "structure_is_by_analogy": true}], "energy_above_that_mixture_meV_per_atom": -30}, "notes_on_the_results": {"notes": ["The crystal lies 10 meV per atom above another structure of this formula, one built by analogy with a form of LuPtZn, in space group P6_3/mmc. That structure has a formation energy of −0.589 eV per atom and 15.3 Å³ per atom, and is listed with 6 atoms in its primitive cell. On its own mesh of k-points, that structure's gap is zero in r²SCAN.", "The relaxed crystal is itself among the listed phases, one from OQMD.", "No lower state came from starting with parallel spins."]}, "run_times": {"relaxation_and_ground_state": ["The learned potential PET-MAD, first guess at the structure, which DFT may not use (6 atoms): 12 s on 4 vCPUs (AMD EPYC).", "r²SCAN single point, 5 runs (6 atoms): from 7 s (384 k-points, light settings) to 16 s (1,152 k-points) on 4 vCPUs (AMD EPYC), summing to 57 s.", "r²SCAN relaxation, 2 runs (6 atoms): 10 s (576 k-points, 6 steps) and 11 s (1,152 k-points, 5 steps) on 16 vCPUs (AMD EPYC).", "r²SCAN single point with band energies (6 atoms, 576 k-points, bands at 369 k-points): 8 s on 16 vCPUs (AMD EPYC).", "r²SCAN single point with density of states (6 atoms, 288 k-points, 2,304-point k-mesh for the density of states): 20 s on 4 vCPUs (AMD EPYC).", "r²SCAN+SOC single point with density of states (6 atoms, 288 k-points, 2,304-point k-mesh for the density of states): 23 s on 16 vCPUs (AMD EPYC).", "Together these used 20 vCPU-minutes."]}}